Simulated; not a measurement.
{"formula": "Sr5P3F", "space_group": "P6_3/mcm", "property": "electronic permittivity and Born charges", "method": {"name": "HSE06 perturbation theory, with the ions held, on the structure from r²SCAN+rVV10", "program": "dft", "known_error": "In our tests of HSE06 on 19 crystals without moments, the electronic permittivity was typically 2% from the measured one, and at worst 35% too low."}, "notes": ["The indices and the reflectance, at normal incidence, hold well below the gap and above the vibrations, and the polarisability is by Clausius and Mossotti's relation. A single permittivity is a mean over directions, and the single index and the reflectance follow from the mean electronic permittivity. The principal indices are listed lowest first, and the birefringence is their spread.", "Tensors have x along a and y in the plane of a and b, and a Born tensor is that of the atom at its site's listed position, with a row for each direction of the field. An element's sites are numbered in the structure's order.", "The structure's stability wasn't tested in HSE06.", "The remaining notes are on the crystal's structure and ground state.", "The gap in r²SCAN+rVV10 is typically 20 to 30% too narrow, by our tests."], "caution": "Some of these results are doubtful; see the notes after them.", "structure": {"cell": {"a": 8.726, "c": 6.895}, "sites": [["Sr", "4d", "1/3", "2/3", 0], ["Sr", "6g", 0.2471, 0, 0.25], ["P", "6g", 0.6078, 0, 0.25], ["F", "2b", 0, 0, 0]], "relaxed_in": "r²SCAN+rVV10", "starting_structure": "a guess, made by putting other elements into another crystal's structure, and relaxing or resizing it with learned potentials"}, "values": {"electronic_permittivity": 6.78, "refractive_index": 2.6, "principal_refractive_indices": [2.567, 2.567, 2.677], "birefringence": 0.11, "reflectance_below_the_gap": 0.198, "electronic_polarisability_Å3_per_formula_unit": 35.7, "electronic_permittivity_tensor": [[6.59, 0, 0], [0, 6.59, 0], [0, 0, 7.17]], "born_charges_e": [{"site": "Sr1", "mean": 2.25, "tensor": [[2.33, 0, 0], [0, 2.33, 0], [0, 0, 2.09]]}, {"site": "Sr2", "mean": 2.33, "tensor": [[2.14, 0, 0], [0, 2.73, 0], [0, 0, 2.13]]}, {"site": "P", "mean": -3.21, "tensor": [[-2.85, 0, 0], [0, -3.78, 0], [0, 0, -2.99]]}, {"site": "F", "mean": -1.86, "tensor": [[-2.0, 0, 0], [0, -2.0, 0], [0, 0, -1.59]]}]}, "ground_state": {"method": "r²SCAN+rVV10", "program": "dft", "energy_above_hull_meV_per_atom": 0, "magnetic_order": "none"}, "notes_on_the_results": {"notes": ["The DFT code puts the error of ε∞ from its k-points at 0.18, or 2.7% of its mean, which is within the 5% that we allow.", "Where the gap without exact exchange is narrow or closed, as it is here, HSE06's electronic permittivity can be far off."]}, "run_times": {"this_property": ["HSE06 single point (18 atoms, 36 k-points): 28 s on 16 vCPUs (AMD EPYC).", "HSE06 DFPT permittivity and Born charges with their ground state (18 atoms, 36 k-points, 8×8×8 k-mesh for the field's response in a reduced basis, 2×2×2 k-mesh for the exact exchange in that response): 30 min on 32 vCPUs (Intel Xeon).", "Together these used 16 vCPU-hours."]}}